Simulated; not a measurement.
{"formula": "SnGeSi2", "space_group": "I-42d", "property": "refractive index and optical absorption", "method": {"name": "r²SCAN by independent particles, moved to HSE06's gap, without excitons, local fields, phonons or spin–orbit coupling", "program": "dft", "known_error": "In our tests on 54 crystals with direct gaps over 1.2 eV, it missed the refractive index measured below the gap by 3% on average, while Abbe numbers were about a quarter too high, and absorption near the edge was often only half the measured."}, "notes": ["The onsets share the error of HSE06's gap. In our tests on 150 semiconductors to which it gave 1 to 4 eV, HSE06 missed the measured gap by 0.3 eV on average, and was up to about 1 eV too narrow in ionic ones.", "Coordinates of k are in the reciprocal axes of the conventional cell."], "caution": "Some of these results are doubtful; see the notes after them.", "structure": {"cell": {"a": 5.788, "c": 11.509}, "sites": [["Sn", "4a", 0, 0, 0], ["Ge", "4b", 0, 0, 0.5], ["Si", "8d", 0.2765, 0.25, 0.125]], "relaxed_in": "r²SCAN", "starting_structure": "a calculated one from the Alexandria database"}, "values": {"refractive_index_at_long_wavelengths": 3.64, "electronic_permittivity": 13.2, "refractive_index_at_589_nm": 4.63, "refractive_index_at_589_nm_by_polarisation": {"across c": 4.63, "along c": 4.62}, "birefringence_at_long_wavelengths": 0.015, "birefringence_at_589_nm": 0.013, "abbe_number": null, "onset_of_direct_absorption_at_1_per_μm_eV": 1.89, "onset_above_band_gap_eV": 0.84, "onset_of_direct_absorption_at_10_per_μm_eV": 2.35, "direct_absorption_at_589_nm_per_μm": 2.5, "efficiency_of_an_ideal_solar_cell_0.5_μm_thick_by_direct_absorption_percent": 11.8}, "ground_state": {"method": "r²SCAN", "program": "dft", "energy_above_hull_meV_per_atom": 99, "magnetic_order": "none"}, "notes_on_the_results": {"notes": ["Every transition is moved up by 0.30 eV, which makes the least direct gap 1.20 eV, as in HSE06. The band gap in HSE06 is 1.05 eV, and without phonons nothing is absorbed between the two.", "The transition across r²SCAN's least direct gap, at a point near k = (0, 0, 0.07), is forbidden or nearly so: its Kane energy 2|p|²/m is under 0.01 eV. The first transition at that point whose mean Kane energy is 1 eV or more lies 0.71 eV higher.", "Direct absorption that is under 1 per μm, but can still matter in a thick piece, begins at the least direct gap of 1.20 eV.", "The polarisations' onsets lie close together: their spread, from where one reaches 1 per μm to where all do, is 0.02 eV.", "Up to 8 eV, the mean ε₂, smoothed, has a peak of 31 at 4.2 eV.", "Light of 589 nm lies above the direct gap, so the index there is the real part of a complex one, which we haven't tested and which can change fast with the wavelength. The mean index rises by 0.8494 from 656 to 486 nm, for an Abbe number of 4.3, which doesn't count, since the crystal absorbs at or near those wavelengths.", "Sunlight (AM1.5G) offers 45.7 mA/cm² above the band gap of 1.05 eV, of which a film 500 nm thick on a mirror, with no reflection at its front, absorbs 17.5 by direct transitions. With only the radiative loss of a perfect absorber with that gap, a film's efficiency would be 11.8%.", "Spin–orbit coupling, which is left out, narrows the least direct gap by 0.08 eV, and may move the onsets by as much.", "The remaining notes are on the crystal's structure and ground state.", "At its size, the gap in r²SCAN is typically 20 to 40% too narrow, by our tests, and can be under half the real one."]}, "run_times": {"this_property": ["HSE06 single point with band energies (8 atoms, 75 k-points, bands at 6 k-points): 25 s on 16 vCPUs (AMD EPYC).", "r²SCAN single point with independent-particle optics, 2 runs (8 atoms, 200 k-points): 11 s (1 k-point for the optics, 13 empty bands) and 2.6 min (36 empty bands) on 4 vCPUs (AMD EPYC).", "Together these used 18 vCPU-minutes."]}}